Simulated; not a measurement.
{"formula": "RbLiUS3", "space_group": "Cmcm", "property": "Bader charges", "method": {"name": "r²SCAN+rVV10, with Bader's analysis of the density", "program": "our DFT code", "known_error": "In our tests on over 100 crystals, our DFT code's and VASP's mean charges of an element differed by 0.01 e in the median, and by about 0.3 e at most, in perchlorates, where our DFT code's match a calculation with all the electrons."}, "notes": ["Sites are numbered by element in the order of the structure's list, and are given only where an element's atoms differ by 0.05 e or more.", "A Bader charge is not an oxidation state: in a salt it's usually smaller, and in an alloy it also counts how the atoms share the space.", "Our own script averages the atoms' charges, and gives any maximum of the density on a bond between two like atoms of a non-metal or metalloid to those atoms.", "The values leave out spin–orbit coupling.", "The remaining notes are on the crystal's structure and ground state.", "A partly filled 5f shell has several states in r²SCAN, and a calculation can end in one that is up to 0.1 eV per atom above the lowest, with another gap and another ranking of the magnetic orders.", "The ground state's moments on uranium are the spins alone, without the orbital moments that spin–orbit coupling brings. The real moments on uranium, and their order, may be quite different, or they may vanish.", "r²SCAN puts the filled 5f levels of uranium too high and the empty ones too low, so the real gap may be much wider than r²SCAN's.", "With spin–orbit coupling a gap in r²SCAN+rVV10 is usually too narrow, so it needn't be nearer the real one than the gap without.", "r²SCAN+rVV10 can choose the wrong magnetic order, or give one to a crystal that really has none."], "caution": "The crystal's structure or ground state is in some doubt; see the notes after the results.", "structure": {"cell": {"a": 4.116, "b": 13.987, "c": 10.547}, "sites": [["Rb", "4c", 0, 0.2605, 0.25], ["Li", "4c", 0, 0.5387, 0.25], ["U", "4a", 0, 0, 0], ["S", "4c", 0, 0.9492, 0.25], ["S", "8f", 0, 0.3789, 0.5518]], "relaxed_in": "r²SCAN+rVV10", "starting_structure": "a calculated one from the Open Quantum Materials Database"}, "values": {"mean_charges_e": {"Rb": 0.83, "Li": 0.87, "U": 2.11, "S": -1.27}, "charges_of_unlike_sites_e": {"S1": -1.32, "S2": -1.24}, "mean_basin_volumes_Å3": {"Rb": 27.7, "Li": 3.3, "U": 19.9, "S": 33.6}}, "ground_state": {"method": "r²SCAN+rVV10", "program": "our DFT code", "energy_above_hull_meV_per_atom": 0, "magnetic_order": "antiferromagnetic"}, "notes_on_the_results": {"notes": ["The remaining notes are on the crystal's structure and ground state.", "In its magnetic order, a distortion shifts atoms by up to 0.01 Å, which is averaged out in the structure that is given."]}, "run_times": {"this_property": ["Our DFT code, r²SCAN+rVV10 single point with Bader charges (24 atoms, 144 k-points, spin-polarised): 17 min on 16 vCPUs (Intel Xeon)."]}}